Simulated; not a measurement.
{"material": "amorphous SiO₂/largely crystalline HfO₂ with an oxide layer of 50% Ac and 50% Hg", "family": "dipole layers between amorphous silica and largely crystalline hafnia", "design": {"dopant": "Hg", "codopant": "Ac", "share": 50}, "added_cations_1e14_per_cm2": {"Ac": 3.63, "Hg": 3.63}, "method": "Learned potentials made this structure. NEP89 quenched the two films, and PET-MAD relaxed them, and then, with every mass set to 25 u, melted the middle of the stack at 5000 K, held it at 3200 K for 4.5 ps, cooled it to 1400 K in 9 ps and then to 100 K, and relaxed it. r²SCAN at 500 eV (PAW, Γ point, dipole correction) then relaxed it for up to 12 steps, towards 0.12 eV/Å. Atoms tagged 0 stayed where the potentials put them, and those tagged 2 moved as one body. The undoped stacks' and crystalline oxides' values were calculated beforehand in the DFT code, with the same PAW files. A threshold shift is the vacuum step of a blank, which is the same stack with a layer of HfO₂, less this stack's.", "check_against_measurements": "This method missed its check: for six elements, differences between mean shifts were 0.32 V off, where 0.25 was allowed and predicting no change gives 0.44. That supports a large change's direction, and not its size. The other quantities are unchecked. No measured shift was compared for Ac. No measured shift was compared for Hg.", "limits": "There is no silicon channel, gate metal or fixed charge, and the layer was put at the interface by hand. The potentials have no explicit long-range electrostatics. PET-MAD's energies favour large dipoles more than r²SCAN's do, so it probably exaggerates differences between layers. The slab's free faces can set its gap. The melt's height is fixed by an assumed volume for each oxide, which the added thickness mostly repeats.", "note": "This is one small glass. Its step scatters from glass to glass by 0.6 to 1.2 V, depending on the layer, so only the mean of many is a prediction. A state's shares are as the DFT code divides it among the atoms, and another division would give other shares.", "zero_of_the_shifts": "The blank only adds HfO₂ to HfO₂, which should shift nothing, yet its vacuum step lies 0.26 ± 0.05 V from that of the stack with no layer, for an unknown cause. So the zero of these shifts is unsure by about that much, and those from the blank were mostly more negative than the measured ones.", "r2SCAN": {"vacuum_step_hafnia_less_silica_eV": -0.431, "slab_gap_eV": 1.572, "highest_filled_state_shares": {"O": 0.95, "Si": 0.0, "Hf": 0.04, "Hg": 0.01, "Ac": 0.0}, "lowest_empty_state_shares": {"O": 0.46, "Si": 0.02, "Hf": 0.0, "Hg": 0.5, "Ac": 0.02}, "threshold_shift_V": -0.714, "largest_force_left_eV_per_angstrom": 0.767, "dopants": {"Ac": {"effective_coordination_number": 5.54, "oxygen_bond_angstrom": 2.528, "share_of_its_oxygens_on_Si": 0.33, "share_of_its_oxygens_on_Hf": 0.71}, "Hg": {"effective_coordination_number": 2.54, "oxygen_bond_angstrom": 2.108, "share_of_its_oxygens_on_Si": 0.36, "share_of_its_oxygens_on_Hf": 0.55}}, "Si_O_Si_bridges": 43, "oxygens_on_one_Si": 10, "O_O_bonds": 0}, "structure_from_the_learned_potentials": {"cell_angstrom": [10.5, 10.5, 29.0], "elements": "O O O O O O O O O Si O O Si Si O Si Si Si O O O O O O O Si O O O O O Si O O O O O O O O O O Si Si Si O Si O O O Si O O O Si Si O O Si Si Si O Si O Si Si O O Si O Si Si O Hf O O Hf Hf Hf O O Hf Hf O O O O Hf O O O O Hf Hf Hf Hf Hf O O O O Hf Hf O O O Hf O Hf O O O Hf Hf O O Hf O O Hf O Hf O O O Hf Hf O O O O O O Hf O O O O O O O O O O O O Hg Hg Hg Ac Ac O O O O O O O Hg Ac O Ac", "tags": "011011101101010001010010001001110010000111001101111111010001000001001111211122121221111211221111112221122222122211212222221212211111221222121111111111111111111111", "positions_angstrom": [[2.528, 2.356, 7.613], [3.321, 8.991, 10.091], [7.239, 6.847, 9.449], [9.384, 2.866, 5.34], [2.439, 1.709, 12.068], [1.446, 4.083, 11.942], [9.011, 0.142, 10.432], [5.701, 1.542, 7.998], [4.619, 1.969, 10.32], [1.963, 8.206, 9.712], [9.777, 0.232, 5.61], [1.662, 7.055, 10.81], [1.121, 2.605, 8.387], [8.531, 1.543, 11.104], [4.651, 5.591, 5.071], [5.046, 5.304, 8.225], [5.757, 1.38, 6.386], [9.771, 9.48, 9.622], [10.267, 6.33, 7.426], [7.814, 1.399, 12.553], [6.161, 8.542, 7.728], [0.676, 4.146, 8.231], [4.058, 7.966, 12.466], [8.3, 8.687, 6.058], [2.06, 7.514, 8.211], [2.782, 2.344, 5.994], [4.443, 0.007, 12.039], [6.246, 7.569, 5.285], [6.214, 5.723, 7.193], [9.326, 8.038, 10.219], [0.875, 9.432, 9.777], [8.546, 6.626, 10.338], [2.756, 3.814, 5.307], [6.211, 10.37, 5.911], [7.368, 2.193, 10.082], [10.495, 1.789, 7.546], [9.468, 9.701, 8.065], [2.093, 6.323, 5.901], [4.251, 1.66, 5.772], [5.764, 8.756, 10.444], [1.394, 2.188, 9.874], [9.323, 5.036, 13.992], [6.706, 8.83, 6.231], [8.045, 3.649, 5.927], [4.389, 9.039, 11.327], [2.859, 3.092, 15.315], [3.29, 5.213, 5.889], [6.98, 4.33, 12.995], [10.009, 2.277, 11.5], [4.77, 6.626, 9.148], [4.068, 1.561, 11.797], [5.584, 4.023, 9.095], [3.597, 0.31, 16.23], [8.295, 6.289, 11.869], [1.117, 7.121, 6.94], [5.746, 3.584, 13.729], [1.428, 1.684, 5.346], [7.371, 4.934, 5.098], [9.78, 4.975, 8.192], [1.161, 2.617, 11.415], [6.162, 5.963, 5.588], [6.855, 2.518, 5.95], [9.676, 9.382, 6.494], [8.59, 4.231, 7.367], [10.389, 1.69, 5.914], [5.968, 7.787, 9.164], [3.717, 4.89, 7.419], [0.492, 8.458, 6.248], [7.998, 5.605, 13.334], [9.32, 5.363, 9.68], [5.869, 2.42, 9.378], [6.9, 7.773, 15.438], [3.482, 9.081, 23.929], [1.965, 1.27, 15.564], [4.707, 4.76, 14.177], [3.488, 9.793, 20.264], [1.733, 2.68, 23.499], [1.733, 7.93, 23.497], [6.825, 6.171, 18.589], [6.985, 6.64, 23.866], [3.314, 2.212, 19.731], [3.482, 5.266, 22.399], [5.233, 7.929, 23.498], [10.161, 7.88, 19.441], [8.65, 10.26, 18.133], [3.443, 5.712, 16.502], [6.824, 4.749, 20.181], [10.486, 0.016, 22.398], [10.347, 2.534, 19.709], [0.017, 10.193, 20.347], [10.481, 3.831, 23.923], [5.232, 9.396, 22.11], [0.12, 6.138, 18.562], [5.137, 3.293, 19.623], [5.402, 8.97, 19.873], [1.546, 8.896, 19.883], [4.424, 3.939, 16.152], [3.52, 4.777, 20.225], [10.484, 6.642, 23.865], [3.484, 1.391, 23.872], [1.734, 4.145, 22.107], [3.432, 0.662, 18.272], [3.431, 5.895, 18.511], [8.735, 9.4, 22.106], [1.735, 1.418, 21.917], [8.736, 6.671, 21.911], [8.733, 2.678, 23.492], [10.484, 9.083, 23.923], [8.529, 3.398, 19.375], [6.98, 3.829, 23.919], [5.23, 1.417, 21.911], [6.984, 1.39, 23.862], [8.72, 9.265, 19.83], [1.574, 3.447, 19.944], [5.233, 6.668, 21.914], [4.886, 7.25, 18.895], [5.231, 2.679, 23.492], [8.732, 4.148, 22.104], [8.738, 1.42, 21.91], [10.482, 5.265, 22.397], [1.736, 6.667, 21.914], [6.983, 0.013, 22.396], [7.89, 9.094, 15.536], [3.483, 3.832, 23.925], [2.018, 7.145, 19.016], [6.982, 5.265, 22.397], [3.483, 0.014, 22.403], [7.254, 7.835, 19.596], [7.024, 6.828, 16.759], [6.802, 2.273, 19.417], [2.146, 6.376, 13.95], [1.924, 9.78, 18.22], [1.736, 9.394, 22.105], [8.734, 7.932, 23.494], [6.049, 2.906, 15.186], [3.483, 6.64, 23.869], [10.483, 1.39, 23.869], [5.23, 4.146, 22.103], [1.693, 1.758, 17.489], [6.984, 9.081, 23.922], [1.39, 9.967, 14.88], [0.306, 6.572, 16.661], [0.166, 2.285, 15.155], [5.238, 10.159, 18.319], [4.9, 2.571, 12.767], [8.532, 2.683, 17.556], [10.331, 0.927, 17.86], [0.42, 7.751, 12.597], [9.811, 8.83, 14.688], [3.291, 5.648, 12.149], [0.807, 4.809, 15.249], [6.96, 10.191, 20.376], [1.662, 4.583, 18.271], [0.193, 5.009, 20.339], [5.41, 8.347, 15.311], [8.722, 5.288, 18.477], [7.273, 6.785, 14.168], [4.695, 2.391, 17.631], [9.153, 1.881, 13.97], [3.159, 8.268, 15.178], [5.268, 4.729, 18.089], [6.851, 1.064, 17.02]]}, "structure_after_r2SCAN": {"cell_angstrom": [10.5, 10.5, 29.0], "elements": "O O O O O O O O O Si O O Si Si O Si Si Si O O O O O O O Si O O O O O Si O O O O O O O O O O Si Si Si O Si O O O Si O O O Si Si O O Si Si Si O Si O Si Si O O Si O Si Si O Hf O O Hf Hf Hf O O Hf Hf O O O O Hf O O O O Hf Hf Hf Hf Hf O O O O Hf Hf O O O Hf O Hf O O O Hf Hf O O Hf O O Hf O Hf O O O Hf Hf O O O O O O Hf O O O O O O O O O O O O Hg Hg Hg Ac Ac O O O O O O O Hg Ac O Ac", "tags": "011011101101010001010010001001110010000111001101111111010001000001001111211122121221111211221111112221122222122211212222221212211111221222121111111111111111111111", "positions_angstrom": [[2.528, 2.356, 7.613], [3.307, 9.01, 10.009], [7.218, 6.834, 9.472], [9.384, 2.866, 5.34], [2.342, 1.625, 12.033], [1.322, 4.014, 12.076], [8.94, 0.088, 10.425], [5.701, 1.542, 7.998], [4.534, 1.93, 10.265], [1.949, 8.198, 9.714], [9.777, 0.232, 5.61], [1.636, 7.039, 10.785], [1.121, 2.605, 8.387], [8.444, 1.494, 11.066], [4.651, 5.591, 5.071], [5.046, 5.304, 8.225], [5.757, 1.38, 6.386], [9.77, 9.474, 9.627], [10.267, 6.33, 7.426], [7.63, 1.309, 12.46], [6.161, 8.542, 7.728], [0.676, 4.146, 8.231], [4.232, 7.774, 12.173], [8.3, 8.687, 6.058], [2.06, 7.514, 8.211], [2.782, 2.344, 5.994], [4.37, -0.06, 11.984], [6.246, 7.569, 5.285], [6.214, 5.723, 7.193], [9.347, 8.014, 10.252], [0.863, 9.432, 9.782], [8.539, 6.619, 10.313], [2.756, 3.814, 5.307], [6.211, 10.37, 5.911], [7.32, 2.189, 10.049], [10.495, 1.789, 7.546], [9.468, 9.701, 8.065], [2.093, 6.323, 5.901], [4.251, 1.66, 5.772], [5.8, 8.865, 10.332], [1.328, 2.243, 9.895], [9.122, 5.085, 14.03], [6.706, 8.83, 6.231], [8.045, 3.649, 5.927], [4.412, 9.006, 11.208], [2.644, 2.753, 15.187], [3.29, 5.213, 5.889], [6.838, 4.265, 12.93], [9.914, 2.204, 11.52], [4.771, 6.633, 9.136], [3.971, 1.48, 11.735], [5.549, 4.02, 9.11], [3.176, -0.056, 16.104], [8.381, 6.299, 11.891], [1.117, 7.121, 6.94], [5.609, 3.487, 13.673], [1.428, 1.684, 5.346], [7.371, 4.934, 5.098], [9.78, 4.975, 8.192], [1.063, 2.576, 11.455], [6.162, 5.963, 5.588], [6.855, 2.518, 5.95], [9.676, 9.382, 6.494], [8.59, 4.231, 7.367], [10.389, 1.69, 5.914], [5.963, 7.797, 9.146], [3.717, 4.89, 7.419], [0.492, 8.458, 6.248], [7.808, 5.557, 13.287], [9.304, 5.343, 9.685], [5.814, 2.406, 9.374], [6.406, 7.511, 15.282], [3.091, 8.831, 23.723], [1.666, 1.027, 15.424], [4.503, 4.595, 14.132], [3.095, 9.601, 20.054], [1.342, 2.43, 23.293], [1.342, 7.679, 23.291], [6.438, 5.895, 18.371], [6.594, 6.39, 23.66], [2.953, 1.966, 19.592], [3.091, 5.015, 22.193], [4.842, 7.678, 23.292], [9.812, 7.603, 19.312], [8.345, 9.942, 17.916], [3.03, 5.348, 16.341], [6.441, 4.54, 20.01], [10.096, -0.235, 22.192], [10.007, 2.23, 19.57], [-0.345, 9.928, 20.126], [10.09, 3.58, 23.717], [4.841, 9.145, 21.904], [-0.25, 5.894, 18.395], [4.812, 3.019, 19.567], [5.026, 8.677, 19.687], [1.175, 8.622, 19.724], [4.175, 3.658, 16.047], [3.133, 4.5, 20.082], [10.093, 6.391, 23.659], [3.093, 1.14, 23.666], [1.343, 3.894, 21.901], [3.086, 0.417, 18.188], [3.051, 5.553, 18.378], [8.344, 9.149, 21.9], [1.344, 1.168, 21.711], [8.345, 6.42, 21.705], [8.342, 2.428, 23.286], [10.093, 8.832, 23.717], [8.212, 3.199, 19.258], [6.589, 3.579, 23.712], [4.839, 1.166, 21.705], [6.593, 1.139, 23.656], [8.343, 8.992, 19.64], [1.198, 3.164, 19.807], [4.842, 6.417, 21.708], [4.459, 6.988, 18.654], [4.84, 2.429, 23.286], [8.341, 3.897, 21.898], [8.348, 1.169, 21.704], [10.092, 5.014, 22.191], [1.345, 6.416, 21.708], [6.592, -0.237, 22.19], [7.431, 8.83, 15.432], [3.092, 3.582, 23.719], [1.679, 6.879, 18.829], [6.591, 5.014, 22.191], [3.092, -0.236, 22.197], [6.863, 7.586, 19.31], [6.594, 6.423, 16.492], [6.481, 2.06, 19.312], [1.664, 6.54, 13.848], [1.61, 9.442, 18.007], [1.345, 9.143, 21.899], [8.343, 7.681, 23.288], [5.9, 2.773, 15.113], [3.092, 6.389, 23.663], [10.092, 1.14, 23.663], [4.84, 3.896, 21.897], [1.393, 1.492, 17.339], [6.593, 8.83, 23.716], [0.824, 9.67, 14.785], [0.091, 6.432, 16.533], [-0.079, 2.096, 15.076], [4.834, 9.853, 18.133], [4.802, 2.487, 12.69], [8.233, 2.442, 17.466], [9.968, 0.742, 17.709], [0.067, 7.036, 12.649], [9.439, 8.999, 15.19], [3.259, 5.683, 12.124], [0.684, 4.561, 15.2], [6.578, 9.908, 20.156], [1.268, 4.305, 18.107], [-0.253, 4.706, 20.127], [4.897, 8.049, 15.252], [8.349, 5.076, 18.284], [6.93, 6.72, 13.922], [4.352, 2.057, 17.481], [8.856, 1.754, 13.958], [2.642, 8.05, 15.8], [4.884, 4.426, 17.962], [6.503, 0.835, 16.949]]}, "run_times": ["melt and quench of 2 cells with the learned potential PET-MAD, 64 runs (162 atoms): 2,187 to 12,971 s each on 4 vCPUs (AMD EPYC, Intel Xeon).", "r²SCAN relaxation, 117 runs (162 atoms): 395 to 4,771 s each on 16 vCPUs (AMD EPYC, Intel Xeon).", "HSE06 single point (162 atoms): 1,364 s on 16 vCPUs (AMD EPYC)."]}